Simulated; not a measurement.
{"formula": "C14H11Br2N3O2", "space_group": "P-1", "property": "refractive index and optical absorption", "method": {"name": "r²SCAN+rVV10 by independent particles, moved to HSE06's gap, without excitons, local fields, phonons or spin–orbit coupling", "program": "dft", "known_error": "In our tests on three crystals of molecules or rare-gas atoms the refractive index was 6 to 9% too high, partly because their relaxed cells are denser than the measured ones."}, "notes": ["Local fields, which are strong in a molecule or a molecular ion, would lower the index most along its bonds, and can halve the birefringence, though they hardly changed a carbonate's.", "The onsets rest on HSE06's gap, which is too narrow in such crystals, and leave out excitons, which lower a real edge and so take back much of that error, or reverse it. In our two tests, that gap lay 0.3 and 0.4 eV above the measured edge of absorption.", "Coordinates of k are in the reciprocal axes of the conventional cell.", "The remaining notes are on the crystal's structure and ground state.", "In a crystal of molecules, the gap in r²SCAN+rVV10 was typically 35 to 45% narrower than by G₀W₀ in our tests."], "values": {"refractive_index_at_long_wavelengths": 1.82, "electronic_permittivity": 3.3, "refractive_index_at_589_nm": 1.89, "refractive_index_at_589_nm_by_polarisation": {"at 26° from a": 1.66, "at 49° from b": 1.91, "at 33° from c": 2.07}, "birefringence_at_long_wavelengths": 0.33, "birefringence_at_589_nm": 0.412, "abbe_number": 14, "onset_of_direct_absorption_at_1_per_μm_eV": 3.53, "onset_above_band_gap_eV": 0.02, "onset_of_direct_absorption_at_10_per_μm_eV": 3.53, "direct_absorption_at_589_nm_per_μm": 0, "efficiency_of_an_ideal_solar_cell_0.5_μm_thick_by_direct_absorption_percent": 1.1}, "structure": {"cell": {"a": 6.958, "b": 7.984, "c": 15.113, "alpha": 77.97, "beta": 86.81, "gamma": 63.68}, "sites": [["C", "2i", 0.0383, 0.0007, 0.1865], ["C", "2i", 0.0162, 0.3752, 0.6299], ["C", "2i", 0.0644, 0.8056, 0.8018], ["C", "2i", 0.1187, 0.6846, 0.968], ["C", "2i", 0.1618, 0.6501, 0.8804], ["C", "2i", 0.1775, 0.5744, 0.4148], ["C", "2i", 0.1764, 0.6613, 0.4865], ["C", "2i", 0.1907, 0.1565, 0.5301], ["C", "2i", 0.2003, 0.2394, 0.6004], ["C", "2i", 0.2082, 0.5378, 0.043], ["C", "2i", 0.3012, 0.4658, 0.8687], ["C", "2i", 0.3427, 0.3563, 0.0293], ["C", "2i", 0.3779, 0.3621, 0.3189], ["C", "2i", 0.3924, 0.3185, 0.9431], ["H", "2i", -0.009, 0.8762, 0.5978], ["H", "2i", 0.0253, 0.4407, 0.6844], ["H", "2i", 0.0127, 0.827, 0.9784], ["H", "2i", 0.1728, 0.5668, 0.1102], ["H", "2i", 0.2791, 0.2855, 0.3275], ["H", "2i", 0.3244, 0.6217, 0.5235], ["H", "2i", 0.3317, 0.0484, 0.5064], ["H", "2i", 0.3404, 0.4384, 0.8012], ["H", "2i", 0.3254, 0.4741, 0.2577], ["H", "2i", 0.502, 0.1768, 0.9339], ["H", "2i", 0.4547, 0.737, 0.6851], ["O", "2i", 0.0203, 0.0715, 0.3441], ["O", "2i", 0.3694, 0.4431, 0.396], ["N", "2i", 0.0033, 0.2086, 0.4877], ["N", "2i", 0.0699, 0.7699, 0.7216], ["N", "2i", 0.1236, 0.8429, 0.1795], ["Br", "2i", 0.4602, 0.1524, 0.1315], ["Br", "2i", 0.472, 0.1707, 0.6534]], "relaxed_in": "r²SCAN+rVV10", "starting_structure": "a measured one from the Crystallography Open Database"}, "ground_state": {"method": "r²SCAN+rVV10", "program": "dft", "energy_above_hull_meV_per_atom": 404, "magnetic_order": "none"}, "notes_on_the_results": {"notes": ["Every transition is moved up by 0.80 eV, which makes the least direct gap 3.53 eV, as in HSE06. That is also its band gap, to within 0.02 eV.", "The transition across r²SCAN+rVV10's least direct gap, at a point near k = (−0.29, 0.28, 0.3), is weak: its Kane energy 2|p|²/m is 0.70 eV, as a mean over polarisations. The first transition at that point whose mean Kane energy is 1 eV or more lies 1.80 eV higher. But absorption is strong just above that gap, so the transition across the least direct gap doesn't describe the edge.", "Some polarisation reaches 1 per μm at 3.53 eV, and at 4.56 eV all of them do, a spread of 1.02 eV. The first polarisation lies at 27° from c and the last at 36° from b, 43° apart. In between, the strongest absorption falls back to 1.2 per μm, at 4.25 eV.", "Up to 11 eV, the mean ε₂, smoothed by 0.1 eV, has 5 peaks, of which the lowest in energy and the most prominent are 2.8 at 3.6 eV, 3.0 at 5.3 eV, 3.3 at 6.3 eV and 2.9 at 9.2 eV."]}, "run_times": {"this_property": ["HSE06 single point with band energies (64 atoms, 12 k-points, bands at 9 k-points): 59 s on 32 vCPUs (Intel Xeon).", "r²SCAN+rVV10 single point with independent-particle optics (64 atoms, 24 k-points, 12-point k-mesh for the optics, 276 bands, k·p interpolation between the k-points): 48 s on 16 vCPUs (Intel Xeon).", "r²SCAN+rVV10 single point with independent-particle optics (64 atoms, 24 k-points, 1 k-point for the optics, 93 empty bands): 54 s on 16 vCPUs (Intel Xeon).", "Together these used 59 vCPU-minutes."]}}